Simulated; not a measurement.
{"material": "amorphous Hf₁O₁.₂₂N₀.₅₂ on monolayer MoS₂", "family": "amorphous insulators on monolayer channels", "design": {"channel": "MoS2", "host": "Hf", "guest": null, "share": 0.3, "nitrogen": 0.3}, "what": "one periodic stack of amorphous Hf₁O₁.₂₂N₀.₅₂ and monolayer MoS₂, with two interfaces", "formula": "Hf41Mo12H8N22O53S24", "method": "A stack is periodic, with one perfect trigonal prismatic sheet of 12 formula units between the two faces of a film of the insulator. The film was melted and quenched alone by the learned potential PET-MAD, with every mass set to 25 u, and four hydrogens on each face, which extra anions balance (two H₂O in an oxide). Restraints kept it within 21 Å, the anions apart, and each hydrogen on an anion near its face. That potential, with D3's dispersion, laid the sheet on the film and set the stack's height. Then r²SCAN+rVV10 relaxed its atoms for up to about eight steps at Γ, and r²SCAN at one other k-point lined up the sheet and the film's middle by the potentials at their atoms. The insulator's edges are medians over 6 cells of the glass alone, which PET-MAD quenched and r²SCAN relaxed. They are from PBE0 with 1/ε∞ of exact exchange, in one snapshot of PET-MAD's zero-point and 300 K vibrations. The sheet is cut from the 2H crystal, as r²SCAN+rVV10 relaxes that. Its edges are the free sheet's in HSE06, each moved as spin–orbit coupling moves r²SCAN's. The code is our DFT code, but for the crystal, the spin–orbit shifts and the glass's ε∞, which are VASP's.", "check_against_measurements": {"summary": "This method failed its check, against 20 barriers for holes by photoemission on MoS₂ and WS₂ of one or more layers. A change of insulator was 1.31 eV off (root mean square), where 0.5 was allowed and predicting no change gives 1.28. The values were 1.0 eV off, and the worst, one each of TiO₂ and ZnO, 2.5 eV. Three changes of channel on silica were 0.95 eV off, against 0.57. Six conduction edges by internal photoemission were from 0.4 eV too low to 1.4 eV too high. These figures are from before hydrogen was tethered to the anions in the melt. The channel's gap, which the barrier for electrons subtracts, is unchecked, as are the density, the permittivity and the bonds.", "properties": {}}, "caveats": ["The barriers rest on the dipoles of the film's faces, which the potential and the assumed amount of hydrogen set, and the standard errors leave that out. The potential feels no long-range field, and nothing keeps a film unpolarised. So a stack's barriers are for the film's middle, between faces whose own can differ by 2 eV. An insulator that is grown on a sheet may meet it quite differently, and its screening of the sheet's gap isn't included.", "A stack has a gap if r²SCAN gives it over 0.3 eV at its one k-point. The others are averaged in, and the mean is unsound if they are the majority.", "By our own rule, a cell is partly crystallised if its cations' strongest Bragg peak is over half a perfect crystal's. Glassy ones have 0.15 to 0.4 of it, and some lie between.", "The hybrid's gaps of these glasses can miss those of real films by about 2 eV either way. Silica's is 9.9 eV against a measured 8.9 (Afanas'ev and Stesmans, 2000).", "The quick quench leaves defects in some films, such as molecules of water, or silicon with under four anions."], "against_photoemission": "This very pair wasn't compared. In the check's HfO₂ on multilayer MoS₂, the barrier for holes is 0.19 eV above the median of 2 series of measurements (whose values span 0.2 eV). Nitrogen moves the valence edge, and this design may miss by another amount.", "this_stack": {"electron_barrier_ev": 2.078, "hole_barrier_ev": 0.144, "r2scan_gap_at_one_k_point_ev": 1.419}, "mean_of_all_stacks": {"electron_barrier_ev": 1.967, "hole_barrier_ev": 0.253, "percent_with_a_gap": 100.0}, "partly_crystallised": false, "strongest_bragg_peak_of_the_cations": 0.369, "closest_pair_across_without_hydrogen": {"atoms": "S–N", "angstrom": 3.03}, "hydrogens_on_no_anion": 0, "oxygens_with_two_or_more_hydrogens": 0, "quench_ps": 14.1, "structure_from_learned_potential": {"lattice_angstrom": [[11.0, 0.0, 0.0], [-5.5, 9.526, 0.0], [0.0, 0.0, 24.99]], "sites_fractional": [["Mo", 0.1614, 0.6676, 0.0509], ["S", 0.8279, 0.3325, 0.9891], ["S", 0.8286, 0.3327, 0.1134], ["Mo", 0.3278, 0.9978, 0.0522], ["S", 0.9941, 0.6667, 0.9893], ["S", 0.9948, 0.6653, 0.1138], ["Mo", 0.1621, 0.165, 0.0521], ["S", 0.8288, 0.8321, 0.9899], ["S", 0.8279, 0.8321, 0.1144], ["Mo", 0.3298, 0.4992, 0.0511], ["S", 0.9952, 0.164, 0.9896], ["S", 0.9952, 0.1665, 0.1141], ["Mo", 0.4949, 0.832, 0.0516], ["S", 0.1623, 0.4992, 0.9892], ["S", 0.161, 0.5005, 0.1115], ["Mo", 0.4955, 0.3324, 0.0519], ["S", 0.1614, 0.9978, 0.99], ["S", 0.1618, 0.9986, 0.1146], ["Mo", 0.6619, 0.6656, 0.0519], ["S", 0.3286, 0.331, 0.9895], ["S", 0.3294, 0.333, 0.1139], ["Mo", 0.8285, 0.9983, 0.052], ["S", 0.4963, 0.6664, 0.9892], ["S", 0.4949, 0.6656, 0.1139], ["Mo", 0.6616, 0.165, 0.0516], ["S", 0.3292, 0.8334, 0.9894], ["S", 0.3283, 0.8317, 0.1139], ["Mo", 0.8284, 0.4995, 0.0514], ["S", 0.4926, 0.1641, 0.9903], ["S", 0.4954, 0.1657, 0.1141], ["Mo", 0.9944, 0.8316, 0.0523], ["S", 0.6616, 0.4993, 0.9895], ["S", 0.6622, 0.4993, 0.1139], ["Mo", 0.9941, 0.3311, 0.051], ["S", 0.6623, 0.9983, 0.9896], ["S", 0.6616, 0.9987, 0.1139], ["O", 0.2882, 0.8085, 0.3301], ["O", 0.8395, 0.6812, 0.493], ["N", 0.1598, 0.5165, 0.5894], ["O", 0.3625, 0.7921, 0.424], ["N", 0.9912, 0.8397, 0.2879], ["Hf", 0.8904, 0.3455, 0.729], ["Hf", 0.6226, 0.1854, 0.6358], ["O", 0.5638, 0.8307, 0.5704], ["Hf", 0.4857, 0.8378, 0.4943], ["Hf", 0.7798, 0.7569, 0.7816], ["Hf", 0.7831, 0.501, 0.5442], ["O", 0.2327, 0.9604, 0.4724], ["Hf", 0.8667, 0.665, 0.3294], ["O", 0.6859, 0.2638, 0.7104], ["Hf", 0.3786, 0.4274, 0.5144], ["O", 0.1314, 0.4951, 0.4348], ["Hf", 0.8192, 0.8212, 0.4414], ["Hf", 0.364, 0.6822, 0.6023], ["O", 0.3615, 0.6083, 0.4934], ["N", 0.5616, 0.9365, 0.7338], ["O", 0.699, 0.0549, 0.6262], ["O", 0.5647, 0.3678, 0.3626], ["O", 0.8762, 0.5466, 0.6891], ["O", 0.3872, 0.6514, 0.7918], ["Hf", 0.8618, 0.7047, 0.6495], ["O", 0.7497, 0.3875, 0.465], ["Hf", 0.4322, 0.5013, 0.7957], ["O", 0.7169, 0.6347, 0.3923], ["N", 0.9833, 0.6728, 0.5859], ["Hf", 0.7202, 0.1902, 0.4625], ["O", 0.644, 0.9797, 0.3001], ["Hf", 0.0087, 0.4171, 0.3656], ["N", 0.4115, 0.4391, 0.4283], ["Hf", 0.0406, 0.6258, 0.7932], ["O", 0.262, 0.045, 0.8337], ["O", 0.8834, 0.2068, 0.778], ["O", 0.944, 0.5435, 0.3413], ["O", 0.2098, 0.4875, 0.3412], ["Hf", 0.1453, 0.5808, 0.5079], ["O", 0.224, 0.8006, 0.7703], ["O", 0.2342, 0.4377, 0.2214], ["O", 0.9433, 0.4418, 0.5284], ["Hf", 0.0004, 0.1644, 0.4549], ["N", 0.0471, 0.8765, 0.6825], ["O", 0.6868, 0.3056, 0.5743], ["Hf", 0.4203, 0.23, 0.8475], ["N", 0.967, 0.9723, 0.505], ["O", 0.6975, 0.5708, 0.6024], ["O", 0.3771, 0.4318, 0.7182], ["O", 0.7334, 0.8701, 0.8302], ["N", 0.82, 0.9442, 0.7282], ["Hf", 0.0418, 0.8122, 0.5186], ["N", 0.2571, 0.0294, 0.3637], ["N", 0.6354, 0.5602, 0.8039], ["N", 0.2578, 0.7557, 0.6564], ["O", 0.3507, 0.3624, 0.8539], ["O", 0.1176, 0.1248, 0.2745], ["N", 0.8868, 0.2431, 0.4126], ["O", 0.698, 0.5935, 0.2834], ["O", 0.6254, 0.027, 0.4032], ["Hf", 0.1632, 0.9485, 0.7681], ["Hf", 0.1684, 0.3338, 0.2859], ["Hf", 0.1329, 0.1296, 0.562], ["N", 0.1, 0.586, 0.8631], ["N", 0.4982, 0.688, 0.3555], ["O", 0.9969, 0.8125, 0.3934], ["O", 0.4304, 0.0665, 0.6053], ["Hf", 0.4957, 0.8672, 0.3504], ["Hf", 0.8071, 0.0964, 0.3481], ["N", 0.8371, 0.1479, 0.5152], ["Hf", 0.0592, 0.5757, 0.6446], ["O", 0.1837, 0.9682, 0.5684], ["N", 0.7009, 0.6439, 0.7062], ["Hf", 0.3382, 0.2334, 0.7047], ["O", 0.5837, 0.4731, 0.5137], ["O", 0.4757, 0.2865, 0.7725], ["Hf", 0.9835, 0.3047, 0.5728], ["O", 0.0864, 0.7001, 0.4672], ["Hf", 0.2035, 0.849, 0.404], ["N", 0.1399, 0.294, 0.5165], ["Hf", 0.3526, 0.2352, 0.3854], ["Hf", 0.6567, 0.8845, 0.6716], ["Hf", 0.3881, 0.0905, 0.5207], ["O", 0.3457, 0.2398, 0.5439], ["Hf", 0.7896, 0.9677, 0.5563], ["Hf", 0.2392, 0.9291, 0.6431], ["Hf", 0.0615, 0.9973, 0.3447], ["O", 0.3549, 0.3546, 0.3156], ["O", 0.5955, 0.2364, 0.8709], ["N", 0.9753, 0.1234, 0.6063], ["Hf", 0.0003, 0.0338, 0.6788], ["O", 0.1408, 0.1196, 0.743], ["O", 0.4643, 0.2197, 0.4516], ["O", 0.5306, 0.3495, 0.668], ["O", 0.308, 0.7814, 0.5394], ["O", 0.1491, 0.1953, 0.3968], ["O", 0.9269, 0.3485, 0.6468], ["O", 0.328, 0.0398, 0.7114], ["O", 0.8095, 0.8596, 0.6242], ["O", 0.0853, 0.5295, 0.7303], ["O", 0.6766, 0.8446, 0.4817], ["N", 0.8832, 0.9842, 0.3874], ["O", 0.4143, 0.521, 0.5877], ["O", 0.2135, 0.1543, 0.6411], ["Hf", 0.674, 0.4481, 0.7406], ["Hf", 0.6187, 0.4458, 0.4379], ["Hf", 0.3722, 0.7595, 0.7319], ["O", 0.5381, 0.0401, 0.5031], ["N", 0.8352, 0.4503, 0.7892], ["Hf", 0.5314, 0.5378, 0.6528], ["Hf", 0.3353, 0.5678, 0.4078], ["N", 0.4724, 0.6951, 0.6723], ["N", 0.9634, 0.2647, 0.3078], ["O", 0.9747, 0.7786, 0.795], ["Hf", 0.5404, 0.5315, 0.331], ["Hf", 0.7305, 0.0101, 0.7835], ["H", 0.1713, 0.1012, 0.2507], ["H", 0.259, 0.8387, 0.2989], ["H", 0.9727, 0.8495, 0.2487], ["H", 0.2138, 0.4753, 0.1901], ["H", 0.6375, 0.2431, 0.9054], ["H", 0.2006, 0.64, 0.8761], ["H", 0.0433, 0.5045, 0.888], ["H", 0.7903, 0.3926, 0.823]]}, "structure_after_r2scan": {"lattice_angstrom": [[11.0, 0.0, 0.0], [-5.5, 9.526, 0.0], [0.0, 0.0, 24.99]], "sites_fractional": [["Mo", 0.0976, 0.6583, 0.0401], ["S", 0.7679, 0.3263, 0.9778], ["S", 0.7622, 0.3233, 0.1021], ["Mo", 0.264, 0.991, 0.0386], ["S", 0.932, 0.6582, 0.977], ["S", 0.9306, 0.6581, 0.1025], ["Mo", 0.0978, 0.1576, 0.0402], ["S", 0.7647, 0.8245, 0.9769], ["S", 0.7643, 0.8242, 0.102], ["Mo", 0.2653, 0.4908, 0.0408], ["S", 0.9318, 0.1582, 0.9775], ["S", 0.9305, 0.1559, 0.1029], ["Mo", 0.4309, 0.8243, 0.0392], ["S", 0.0976, 0.4895, 0.9796], ["S", 0.098, 0.4916, 0.103], ["Mo", 0.4309, 0.3252, 0.039], ["S", 0.0967, 0.9915, 0.9768], ["S", 0.0985, 0.9904, 0.102], ["Mo", 0.5979, 0.658, 0.0393], ["S", 0.2626, 0.3247, 0.9777], ["S", 0.2656, 0.3235, 0.1026], ["Mo", 0.7644, 0.9908, 0.0395], ["S", 0.4299, 0.6563, 0.9771], ["S", 0.4327, 0.6592, 0.1023], ["Mo", 0.5976, 0.1576, 0.0385], ["S", 0.2631, 0.823, 0.9766], ["S", 0.2653, 0.826, 0.1018], ["Mo", 0.7648, 0.4918, 0.0397], ["S", 0.4304, 0.1591, 0.9757], ["S", 0.431, 0.1577, 0.1008], ["Mo", 0.931, 0.8242, 0.0396], ["S", 0.5987, 0.4921, 0.9767], ["S", 0.5974, 0.4912, 0.1019], ["Mo", 0.9309, 0.3231, 0.041], ["S", 0.598, 0.9899, 0.9765], ["S", 0.5972, 0.9915, 0.1015], ["O", 0.3055, 0.8148, 0.3332], ["O", 0.8582, 0.6823, 0.4957], ["N", 0.1773, 0.5175, 0.593], ["O", 0.3808, 0.7961, 0.4274], ["N", 0.0097, 0.8481, 0.292], ["Hf", 0.9086, 0.3445, 0.7332], ["Hf", 0.6364, 0.1932, 0.6403], ["O", 0.5837, 0.8372, 0.5742], ["Hf", 0.5041, 0.8429, 0.498], ["Hf", 0.7979, 0.76, 0.7857], ["Hf", 0.801, 0.5037, 0.5476], ["O", 0.2514, 0.9644, 0.4764], ["Hf", 0.8861, 0.6715, 0.3329], ["O", 0.7049, 0.2645, 0.7156], ["Hf", 0.3985, 0.4324, 0.518], ["O", 0.1494, 0.4968, 0.4381], ["Hf", 0.839, 0.8268, 0.4454], ["Hf", 0.3826, 0.6839, 0.6056], ["O", 0.3795, 0.6124, 0.497], ["N", 0.5767, 0.9319, 0.7406], ["O", 0.7128, 0.0624, 0.6327], ["O", 0.5856, 0.3742, 0.3665], ["O", 0.895, 0.549, 0.6933], ["O", 0.4063, 0.6397, 0.7963], ["Hf", 0.88, 0.7073, 0.6535], ["O", 0.767, 0.392, 0.4688], ["Hf", 0.4525, 0.4896, 0.8032], ["O", 0.737, 0.6429, 0.3954], ["N", 0.003, 0.6759, 0.589], ["Hf", 0.7389, 0.1958, 0.4673], ["O", 0.6619, 0.9858, 0.3038], ["Hf", 0.0278, 0.4235, 0.3693], ["N", 0.4352, 0.449, 0.4309], ["Hf", 0.059, 0.6277, 0.7952], ["O", 0.2791, 0.0396, 0.837], ["O", 0.903, 0.2087, 0.7828], ["O", 0.963, 0.5488, 0.3432], ["O", 0.2278, 0.4939, 0.3435], ["Hf", 0.1621, 0.5819, 0.5116], ["O", 0.2425, 0.8006, 0.7729], ["O", 0.2265, 0.4326, 0.2192], ["O", 0.9607, 0.4429, 0.5313], ["Hf", 0.0193, 0.1705, 0.4581], ["N", 0.0672, 0.8812, 0.6852], ["O", 0.705, 0.3066, 0.577], ["Hf", 0.4458, 0.2156, 0.8505], ["N", 0.9855, 0.9751, 0.508], ["O", 0.7159, 0.5715, 0.6067], ["O", 0.4031, 0.4352, 0.7232], ["O", 0.7502, 0.871, 0.8354], ["N", 0.8369, 0.9481, 0.7331], ["Hf", 0.0608, 0.8152, 0.5222], ["N", 0.276, 0.0352, 0.3677], ["N", 0.658, 0.5609, 0.8081], ["N", 0.2766, 0.7549, 0.6609], ["O", 0.3882, 0.3545, 0.8646], ["O", 0.1375, 0.1318, 0.279], ["N", 0.904, 0.2486, 0.4163], ["O", 0.7177, 0.5997, 0.2874], ["O", 0.6438, 0.0316, 0.4071], ["Hf", 0.1816, 0.9484, 0.7704], ["Hf", 0.1864, 0.341, 0.2883], ["Hf", 0.1514, 0.1339, 0.5656], ["N", 0.1202, 0.5821, 0.8643], ["N", 0.5162, 0.6951, 0.3586], ["O", 0.0167, 0.819, 0.3966], ["O", 0.4471, 0.0686, 0.6084], ["Hf", 0.5133, 0.8742, 0.3538], ["Hf", 0.8244, 0.1012, 0.3524], ["N", 0.853, 0.1482, 0.519], ["Hf", 0.0786, 0.578, 0.6487], ["O", 0.2008, 0.9715, 0.5724], ["N", 0.7207, 0.645, 0.7103], ["Hf", 0.3552, 0.2345, 0.7077], ["O", 0.6019, 0.4767, 0.5175], ["O", 0.4926, 0.2894, 0.777], ["Hf", 0.9984, 0.3058, 0.5774], ["O", 0.1063, 0.7036, 0.4707], ["Hf", 0.2221, 0.8541, 0.4079], ["N", 0.1579, 0.2982, 0.5205], ["Hf", 0.375, 0.2417, 0.3892], ["Hf", 0.6738, 0.8914, 0.676], ["Hf", 0.406, 0.095, 0.5247], ["O", 0.3644, 0.2445, 0.5475], ["Hf", 0.8076, 0.9679, 0.5597], ["Hf", 0.2588, 0.9282, 0.6461], ["Hf", 0.0818, 0.0062, 0.3496], ["O", 0.375, 0.3638, 0.3178], ["O", 0.6158, 0.1963, 0.8633], ["N", 0.9902, 0.1227, 0.6092], ["Hf", 0.0174, 0.0368, 0.6829], ["O", 0.1609, 0.1216, 0.7471], ["O", 0.4824, 0.2259, 0.4553], ["O", 0.5495, 0.3472, 0.6707], ["O", 0.3259, 0.7844, 0.5433], ["O", 0.1716, 0.2031, 0.4012], ["O", 0.9468, 0.3511, 0.6515], ["O", 0.3477, 0.0427, 0.7136], ["O", 0.8272, 0.8633, 0.6299], ["O", 0.1038, 0.5307, 0.734], ["O", 0.6932, 0.8458, 0.4847], ["N", 0.9037, 0.9926, 0.3926], ["O", 0.4343, 0.5244, 0.5913], ["O", 0.23, 0.1644, 0.6448], ["Hf", 0.6942, 0.4496, 0.7442], ["Hf", 0.6407, 0.4558, 0.4415], ["Hf", 0.3907, 0.7522, 0.7374], ["O", 0.5547, 0.0442, 0.5061], ["N", 0.8563, 0.4533, 0.7928], ["Hf", 0.5502, 0.5403, 0.6571], ["Hf", 0.3539, 0.5742, 0.4111], ["N", 0.4926, 0.6983, 0.6756], ["N", 0.9848, 0.2685, 0.3126], ["O", 0.9929, 0.781, 0.7977], ["Hf", 0.5601, 0.5384, 0.3352], ["Hf", 0.7471, 0.0126, 0.7897], ["H", 0.1892, 0.1054, 0.2552], ["H", 0.2764, 0.8504, 0.3036], ["H", 0.9904, 0.86, 0.2532], ["H", 0.1796, 0.469, 0.1978], ["H", 0.6802, 0.2179, 0.8923], ["H", 0.2222, 0.6335, 0.8758], ["H", 0.0737, 0.4831, 0.879], ["H", 0.8144, 0.4028, 0.828]]}, "definitions": "The barrier for holes is the channel's valence edge less the insulator's, and that for electrons is the insulator's conduction edge less the channel's. By our own rule, the glass's valence edge passes over one filled level for every 20 anions, which in oxides usually puts it 0.2 to 0.7 eV under the highest, and with nitrogen can put it further. Its conduction edge passes over up to as many empty levels that are spread over fewer than ten atoms.", "run_times": ["r²SCAN and HSE06 on the channel in our DFT code, 2 runs (3 to 12 atoms): 8 to 30 s each on 16 vCPUs (AMD EPYC, Intel Xeon).", "melt, quench and vibrations of the glass with PET-MAD, 6 runs (104 atoms): 945 to 2,884 s each on 4 vCPUs (AMD EPYC, Intel Xeon).", "r²SCAN relaxation of the glass in our DFT code, 6 runs (104 atoms): 218 to 362 s each on 16 vCPUs (AMD EPYC, Intel Xeon).", "levels of the glass in our DFT code, once with HSE06 and twice with dielectric-dependent PBE0, 6 runs (104 atoms): 527 to 971 s each on 16 vCPUs (AMD EPYC, Intel Xeon).", "melt and quench of the film with PET-MAD, 16 runs (124 atoms): 1,357 to 2,282 s each on 4 vCPUs (AMD EPYC).", "relaxation of the sheet on the film with PET-MAD and D3, 16 runs (160 atoms): 443 to 785 s each on 4 vCPUs (AMD EPYC).", "r²SCAN+rVV10 relaxation of the stack in our DFT code, 16 runs (160 atoms): 95 to 432 s each on 16 vCPUs (AMD EPYC, Intel Xeon)."]}